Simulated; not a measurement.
{"formula": "Sc4Pd3", "space_group": "R-3m", "property": "Bader charges", "method": {"name": "r²SCAN, with Bader's analysis of the density", "program": "our DFT code", "known_error": "In our tests on over 100 crystals, our DFT code's and VASP's mean charges of an element differed by 0.01 e in the median, and by about 0.3 e at most, in perchlorates, where our DFT code's match a calculation with all the electrons."}, "notes": ["Sites are numbered by element in the order of the structure's list, and are given only where an element's atoms differ by 0.05 e or more.", "A Bader charge is not an oxidation state: in a salt it's usually smaller, and in an alloy it also counts how the atoms share the space.", "Our own script averages the atoms' charges, and gives any maximum of the density on a bond between two like atoms of a non-metal or metalloid to those atoms.", "Electrons between the atoms, as in an electride, count as an atom's unless the density has a maximum there."], "values": {"mean_charges_e": {"Sc": 1.52, "Pd": -2.03}, "charges_of_unlike_sites_e": {"Sc1": 1.49, "Sc2": 1.56, "Pd1": -1.61, "Pd2": -2.24}, "mean_basin_volumes_Å3": {"Sc": 12.3, "Pd": 29.6}}, "structure": {"cell": {"a": 4.615, "c": 22.46}, "sites": [["Sc", "6c", 0, 0, 0.127], ["Sc", "6c", 0, 0, 0.3779], ["Pd", "3a", 0, 0, 0], ["Pd", "6c", 0, 0, 0.2523]], "relaxed_in": "r²SCAN", "starting_structure": "a calculated one from the Alexandria database"}, "ground_state": {"method": "r²SCAN", "program": "our DFT code", "energy_above_hull_meV_per_atom": 63, "magnetic_order": "none"}, "run_times": {"this_property": ["Our DFT code, r²SCAN single point with Bader charges (7 atoms, 864 k-points): 21 s on 4 vCPUs (AMD EPYC)."]}}